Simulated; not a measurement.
{"formula": "LaYCo", "space_group": "P2_1/m", "property": "relaxed structure and formation energy", "method": {"name": "r²SCAN", "program": "dft", "known_error": "On alloys and other crystals with few anions or none in our tests, it missed measured formation enthalpies by 0.05 eV per atom and volumes by 1.5% on average. Its competing phases and elements may have used any of our builds. Put on one zero, their energies agreed within 0.13 meV per atom in nine of ten, but about one magnetic run in fifty ended in another state."}, "notes": ["The hull is built from a list of measured and predicted phases of these elements, in the same method. Most of those were relaxed by a learned potential and then loosely by DFT, which in a few left the potential's cell as it was.", "In our tests the cohesive energies of 22 transition metals missed by 0.4 eV per atom on average, and a compound carries its elements' errors in proportion.", "The states at the Fermi level are averaged over about 0.1 eV.", "The formation energy is relative to double hcp La, hcp Y (ferromagnetic in r²SCAN, unlike the real metal; the moments lower that metal by about 40 meV per Y atom) and ferromagnetic fcc Co (lower in r²SCAN than its usual form).", "r²SCAN puts the magnetic metals Cr, Fe and Co too low in energy beside many of their compounds, so one that has been made can seem unstable, most of all where that element is among its competing phases. In our tests, the formation energies of CoSb, Co₂P, Zr₂Co, HfCo₂, FeGe, FeSi and Cr₃Si lay about 0.1 to 0.2 eV per atom above measured ones, but those of Pt's alloys with Cr or Fe (CrPt₃, FePt, FePt₃ and Fe₃Pt) lay about as far below."], "values": {"formation_energy_eV_per_atom": 0.011, "energy_above_hull_meV_per_atom": 90, "cohesive_energy_eV_per_atom": 4.25, "band_gap_eV": 0.0, "states_at_fermi_level_per_eV_per_atom": 1.07, "unenhanced_sommerfeld_coefficient_mJ_per_K2_per_mol_of_atoms": 2.51, "density_g_per_cm3": 5.98, "volume_Å3_per_atom": 26.53, "magnetic_order": "none", "dimensions_of_bonding": 3, "is_polar": false, "nearest_neighbours_Å": {"La–Co": 2.6, "Y–Co": 2.83}, "neighbours": {"La": "3 Co (2 at 2.60 and 1 at 2.76 Å), 5 Y (1 at 3.50, 2 at 3.53 and 2 at 3.80 Å) and 2 La at 3.62 Å", "Y": "4 Co (2 at 2.83, 1 at 2.93 and 1 at 3.26 Å), 5 La (1 at 3.50, 2 at 3.53 and 2 at 3.80 Å) and 2 Y at 3.54 Å", "Co": "3 La (2 at 2.60 and 1 at 2.76 Å), 4 Y (2 at 2.83, 1 at 2.93 and 1 at 3.26 Å) and 2 Co at 2.88 Å"}, "lowest_mixture_of_other_formulas": [{"formula": "YCo", "space_group": "R-3m", "share_of_atoms": 0.5, "formation_energy_eV_per_atom": -0.116, "structure_is_from": "the Materials Project"}, {"formula": "La4Co", "space_group": "I4_1/amd", "share_of_atoms": 0.417, "formation_energy_eV_per_atom": -0.05, "structure_is_from": "Alexandria"}, {"formula": "Y", "share_of_atoms": 0.083}], "energy_above_that_mixture_meV_per_atom": 90}, "structure": {"cell": {"a": 5.935, "b": 4.065, "c": 7.032, "beta": 110.22}, "sites": [["La", "2e", 0.0142, 0.25, 0.2917], ["Y", "2e", 0.5581, 0.25, 0.816], ["Co", "2e", 0.1408, 0.25, 0.9489]], "relaxed_in": "r²SCAN", "before_relaxation": {"source": "a calculated one from the Alexandria database", "space_group": "P2_1/m", "cell": {"a": 5.925, "b": 4.088, "c": 7.124, "beta": 110.86}, "sites": [["La", "2e", 0.0192, 0.25, 0.2943], ["Y", "2e", 0.5533, 0.25, 0.817], ["Co", "2e", 0.1424, 0.25, 0.953]]}}, "notes_on_the_results": {"notes": ["DFT reaches this structure both by itself and after a learned potential has taken the relaxation's first steps. No distortion of lower symmetry was looked for, except any that an order of spins or orbitals brings, so the crystal may be unstable against one.", "Another structure of this formula, one from Alexandria in space group Immm, lies 18 meV per atom below the crystal. That structure has a formation energy of −0.007 eV per atom and 26.8 Å³ per atom, and is listed with 6 atoms in its primitive cell. On its own mesh of k-points, that structure's gap is zero in r²SCAN.", "No lower state came from starting with parallel or opposed spins. The first, coarse run had moments, which died in the relaxation."]}, "run_times": {"relaxation_and_ground_state": ["The learned potential PET-OMat, first guess at the structure, which DFT may not use (6 atoms): 7 s on 4 vCPUs (AMD EPYC).", "r²SCAN single point, 10 runs (6 atoms): from 20 s (60 k-points, spin-polarised) to 1.8 min (294 k-points, spin-polarised, light settings) on 4 vCPUs (Intel Xeon), summing to 6.7 min.", "r²SCAN single point, 4 runs (12 atoms, spin-polarised, light settings): from 16 s to 38 s (both of those: 144 k-points) on 16 vCPUs, summing to 1.9 min.", "r²SCAN relaxation, 2 runs (6 atoms, 240 k-points, spin-polarised, 8 steps): 31 to 49 s each on 16 vCPUs (Intel Xeon).", "r²SCAN relaxation (6 atoms, 100 k-points, 5 steps): 17 s on 4 vCPUs (Intel Xeon).", "r²SCAN single point with band energies (6 atoms, 294 k-points, bands at 384 k-points): 9 s on 16 vCPUs (AMD EPYC).", "Together these used 82 vCPU-minutes."]}}